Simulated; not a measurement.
{"formula": "Mn3Ge", "space_group": "P6_3/mmc", "property": "dilute substitutional solute", "of": {"solute": "Ag"}, "method": {"name": "r²SCAN supercell, relaxed in a fixed cell and corrected for its strain", "program": "dft", "known_error": "In pure non-magnetic metals, plain r²SCAN missed 22 measured heats of solution by 0.13 eV on average and up to 0.5, 32 changes of volume by 0.6 Å³ and up to 3.8, with transition metals' the worst, and 18 bindings with a vacancy by 0.07 eV and up to 0.2, and all three heats at saturation were 0.3 to 0.7 eV too high; no compound was checked; no magnet was checked in this functional."}, "notes": ["One atom of Ag took the place of one of Ge or Mn in a ferrimagnetic supercell of 64 atoms that repeats every 10.3 Å, and the atoms were relaxed in the fixed cell. Each of three unlike sites was calculated.", "No site between the atoms was calculated. Each relaxation kept its starting symmetry, so a lower form with less would have been missed. Zero-point motion and the entropy of vibrations are left out.", "The remaining notes are on the crystal's structure and ground state.", "A real form can lie above another if it is made at high pressure or temperature. DFT can also misrank two forms, as r²SCAN puts rutile above anatase, and hcp Co above bcc.", "r²SCAN can give a metal moments that are too large, or that the real one lacks, and can choose the wrong order.", "r²SCAN's large moments on Mn made several metals' volumes over 5% too large in our tests."], "caution": "Some of these results are doubtful; see the notes after them.", "structure": {"cell": {"a": 5.35, "c": 4.41}, "sites": [["Mn", "6h", 0.8339, 0.6678, 0.25], ["Ge", "2c", "1/3", "2/3", 0.25]], "relaxed_in": "r²SCAN", "starting_structure": "a calculated one from the Materials Project"}, "values": {"replaces": "Ge", "heat_of_solution_from_its_element_eV": 0.72, "chemical_potential_of_the_replaced_atom_for_that_heat_from_its_element_eV": -0.48, "heat_of_solution_at_saturation_eV": 0.72, "change_of_volume_Å3_per_solute_atom": 14.3}, "ground_state": {"method": "r²SCAN", "program": "dft", "energy_above_hull_meV_per_atom": 36, "magnetic_order": "ferrimagnetic"}, "notes_on_the_results": {"notes": ["Its heat of solution on Ge is 0.72 eV, counted from fcc Ag (space group Fm-3m). That is for the growth of the host that favours the solute most, with a chemical potential, counted from the element at 0 K, of −0.48 eV for Ge, in equilibrium with solid Mn₄Ge from our own calculations. It would be 0.90 eV on Mn and 0.96 eV on Mn, in the growth that favours each. None of the compounds of Ag that were calculated would form first in that growth, so the heat at saturation is the same. The higher that is, the less dissolves. The host lies 36 meV per atom above its competing phases, which set the chemical potentials. Its own atoms' are on average that much higher, and one element's may be several times that, which would shift the heats.", "Relaxing moves the nearest atoms: 12 Mn by 0.04 Å outwards on average. By the cell's stress and the host's bulk modulus, each atom of Ag would swell the crystal by 14.3 Å³, or 105% of a mean atom's volume. For the fixed cell's strain, 0.03 eV has been taken off its energy there. For so large a misfit, larger cells changed the heats by up to 0.2 eV in our tests. The Ag has next to no moment. It changes the crystal's net moment by +1.58 μB.", "The remaining notes are on the crystal's structure and ground state.", "Another structure of this formula, one from our own calculations in space group I4/mmm, lies 29 meV per atom below the crystal.", "A non-collinear magnetic order, of which none was calculated, is likely to be lower.", "In its magnetic order, a distortion strains the crystal by up to 0.6% and shifts atoms by up to 0.06 Å, which is averaged out in the structure that is given."]}, "run_times": {"this_property": ["Choice of a supercell: 2 s on 16 vCPUs (Intel Xeon).", "r²SCAN single point (8 atoms, 1,536 k-points, spin-polarised): 42 s on 4 vCPUs (Intel Xeon 6975P-C).", "r²SCAN single point, 10 runs (spin-polarised): from 21 s (8 atoms, 1,536 k-points) to 8.0 min (64 atoms, 192 k-points) on 16 vCPUs (AMD EPYC), summing to 30 min.", "r²SCAN single point (64 atoms, 192 k-points, spin-polarised): 5.7 min on 32 vCPUs (AMD EPYC).", "r²SCAN relaxation in a fixed cell, 6 runs (64 atoms, 3×3×3 k-mesh, spin-polarised): from 2.7 min (4 steps) to 4.6 min (5 steps) on 16 vCPUs (AMD EPYC), summing to 20 min.", "Together these used 16 vCPU-hours.", "Its runs, timed or not, include those on the perfect crystal, but not any shared ones behind its elements' energies and its competing phases."]}}